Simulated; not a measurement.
{"formula": "PdPt12Zn3", "space_group": "P4/mmm", "property": "orbital make-up of the electronic states", "method": {"name": "r²SCAN, with Löwdin's projections of the states", "program": "our DFT code", "known_error": "In our tests on 61 crystals, our DFT code and VASP agreed within 0.05 eV on a centre and 1 point on a share nine times in ten, but another choice of orbitals often changes a share by 10 to 60% of itself, and typically moves a centre by 0.1 eV, or by 0.3 for an early metal's d and 0.7 for a metal's p."}, "notes": ["Our DFT code projects the states on free atoms' orbitals, made orthogonal by Löwdin's method, and our own script averages over energy, so counts and shares are approximate.", "A shell's centre is the mean energy of the middle 80% of its filled states, over all its element's atoms, and its marks are the means around their 10% and 90% points. Its count includes its share of the bonds, so a formally empty shell has one too.", "In our tests against measurement (in arXiv:1505.05245 and arXiv:2007.11150), r²SCAN put the d states of Zn and Cd 1.6 to 3.2 eV too high.", "Energies are from the Fermi level, and states are counted down to −12 eV, or −17 for Zn 3d. A shell may have gaps between its marks, so its centre is a mean and needn't be a level. Weight in a distant band can pull a mark far out, and the centre too.", "Densities of states are of both spins, and are converged to about 5%, except beside narrow peaks and in dips. Those at the Fermi level are averaged over about 0.1 eV, so beside a steep edge they take in its tail.", "The rest of the states lies in shells that aren't named, such as most elements' outer s, or in no orbital, as between the atoms. Most metals' empty p shells aren't projected on, so their neighbours' counts and shares take in part of that weight.", "These states are calculated without spin–orbit coupling, which would split Pt 5d."], "values": {"filled_shells": {"Pd 4d": {"electrons_per_atom": 9.2, "centre_eV": -2.87, "lower_mark_eV": -5.5, "upper_mark_eV": -0.6}, "Pt 5d": {"electrons_per_atom": 9.0, "centre_eV": -3.36, "lower_mark_eV": -6.0, "upper_mark_eV": -0.9}, "Zn 3d": {"electrons_per_atom": 10.0, "centre_eV": -7.19, "lower_mark_eV": -7.5, "upper_mark_eV": -5.9}}, "states_at_the_fermi_level_per_eV_per_atom": 0.79, "mean_states_per_eV_per_atom_in_ranges_from_the_fermi_level": {"−1.5 to 0 eV": 1.06, "−0.3 to 0 eV": 0.77, "0 to 0.3 eV": 0.83, "0 to 1.5 eV": 0.42}, "shares_at_the_fermi_level_percent": {"Pt 5d": 82, "Pd 4d": 5, "the rest": 13}, "states_at_the_fermi_level_per_eV_per_atom_of_its_element": {"Pd 4d": 0.6, "Pt 5d": 0.86, "Zn 3d": 0.011}}, "structure": {"cell": {"a": 3.903, "c": 15.605}, "sites": [["Pd", "1a", 0, 0, 0], ["Pt", "1c", 0.5, 0.5, 0], ["Pt", "1d", 0.5, 0.5, 0.5], ["Pt", "2h", 0.5, 0.5, 0.2514], ["Pt", "4i", 0, 0.5, 0.1282], ["Pt", "4i", 0, 0.5, 0.3755], ["Zn", "1b", 0, 0, 0.5], ["Zn", "2g", 0, 0, 0.2517]], "relaxed_in": "r²SCAN", "starting_structure": "a calculated one from the Alexandria database"}, "ground_state": {"method": "r²SCAN", "program": "our DFT code", "energy_above_hull_meV_per_atom": 0, "magnetic_order": "none"}, "notes_on_the_results": {"notes": ["Within 1.5 eV of the Fermi level the density of states, per eV and atom and averaged over about 0.1 eV, is highest (1.55) at the lower end of that range. Within 1.5 eV of the Fermi level it is lowest (0.14) at the upper end of that range."]}, "run_times": {"this_property": ["Our DFT code, r²SCAN single point with density of states (16 atoms, 243 k-points, 1,445-point k-mesh for the density of states): 27 s on 16 vCPUs (AMD EPYC)."]}}